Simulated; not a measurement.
{"formula": "Li2HfS3", "space_group": "C2/m", "property": "band gap under pressure", "method": {"name": "r²SCAN, from cells of slightly less and more volume with the shape and atoms relaxed, at 0 K", "program": "dft", "known_error": "In our tests of r²SCAN on nine mostly stiff crystals without moments, the gap's dE/d ln V was on average 1.0 eV from the measured one and its dE/dP 7 meV per GPa, though a soft crystal's error per GPa can be many times that."}, "notes": ["The slopes leave out spin–orbit coupling, which can change them.", "The remaining notes are on the crystal's structure and ground state.", "The gap in r²SCAN is typically 20 to 30% too narrow, by our tests."], "structure": {"cell": {"a": 6.381, "b": 11.044, "c": 6.425, "beta": 109.45}, "sites": [["Li", "2a", 0, 0, 0], ["Li", "2d", 0, 0.5, 0.5], ["Li", "4g", 0, 0.334, 0], ["Hf", "4h", 0, 0.167, 0.5], ["S", "4i", 0.2329, 0, 0.7422], ["S", "8j", 0.2464, 0.1734, 0.2605]], "relaxed_in": "r²SCAN", "starting_structure": "a calculated one, made by putting other elements into a structure from the Materials Project or the Crystallography Open Database and relaxing it with the learned potential PET-OMat"}, "values": {"gap_slope_with_pressure_meV_per_GPa": -59.2, "gap_slope_with_log_volume_eV": 3.02, "least_direct_gap_slope_with_log_volume_eV": 3.07, "hydrostatic_bulk_modulus_GPa": 51.1}, "ground_state": {"method": "r²SCAN", "program": "dft", "energy_above_hull_meV_per_atom": 0, "band_gap_eV": 2.07, "band_gap_with_spin_orbit_eV": 2.03, "magnetic_order": "none"}, "notes_on_the_results": {"notes": ["With 2% less and more volume (steps of 0.02 in ln V), and the shape and atoms relaxed, the pressure changes by +1.07 and −0.97 GPa, which is a bulk modulus of 51.1 GPa. Each 1% of volume changes a by 0.29%, b by 0.29% and c by 0.41%, and the angles too.", "The r²SCAN gap changes by −61 meV when squeezed and by +60 meV when stretched, so dE/d ln V is 3.02 eV and dE/dP is −59.2 meV per GPa.", "The least direct gap changes by −62 meV when squeezed and by +61 meV when stretched, so its dE/d ln V is 3.07 eV and its dE/dP is −60.1 meV per GPa."]}, "run_times": {"this_property": ["r²SCAN relaxation in a fixed cell, 7 runs (12 atoms, 192 k-points): from 12 s (1 step) to 53 s (4 steps) on 16 vCPUs (Intel Xeon), summing to 2.6 min.", "r²SCAN single point with band energies, 3 runs (12 atoms, bands at 58 k-points): from 13 s to 17 s (both of those: 36 k-points) on 4 vCPUs (Intel Xeon), summing to 47 s.", "Together these used 44 vCPU-minutes."]}}